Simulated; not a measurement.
{"formula": "NiPdSn4", "space_group": "P4/mmm", "property": "electric field gradients and quadrupole couplings", "method": {"name": "r²SCAN", "program": "our DFT code", "known_error": "In our tests on 74 crystals, 83 quadrupole couplings of various elements lay typically 10% from the measured ones, and within 25% four times in five, though small ones can be far off."}, "notes": ["The gradients are for atoms at rest. Vzz is the tensor's principal value of largest size. A coupling is the size of eQVzz/h, for the isotope's tabulated quadrupole moment Q (Stone, IAEA, INDC(NDS)-0833, 2021).", "Spin–orbit coupling is left out, which can move the gradients at and beside Sn. In our tests it moved some heavy elements' by next to nothing, and Bi's in Bi₂Se₃ by over half.", "The gradient at Pd is what is left of large parts that cancel. In our repeats of gradients over 0.3 × 10²¹ V/m² that passed our other checks, our DFT code's and VASP's sizes differed by over a quarter at 3 of 36 sites of Pd and 12 of 55 of Pt.", "The gradient at Ni is less sure than the known error says. In our repeats of gradients over 0.3 × 10²¹ V/m² that passed our other checks, our DFT code's and VASP's sizes differed by over a quarter at 17 of 48 sites of Ni and 12 of 44 of Ir, against 4% of all others.", "The remaining notes are on the crystal's structure and ground state.", "r²SCAN puts grey tin, the reference for Sn, about 0.1 eV per atom too far below white tin, the metal (against the real difference in Mehl et al., arXiv:2010.07168). So a metal's formation energy can be about 0.1 eV too high for each Sn atom, as our fit to measured intermetallics also finds, with a wide scatter. That changes its energy above the hull only where elemental Sn is a competing phase."], "caution": "Some of these results are doubtful; see the notes after them.", "structure": {"cell": {"a": 4.48, "c": 6.397}, "sites": [["Ni", "1a", 0, 0, 0], ["Pd", "1d", 0.5, 0.5, 0.5], ["Sn", "4i", 0, 0.5, 0.2414]], "relaxed_in": "r²SCAN", "starting_structure": "a calculated one from the Alexandria database"}, "values": {"sites": {"Ni": {"Vzz_1e21_V_per_m2": -0.6, "asymmetry": 0.0, "Vzz_axis": "along c", "isotope": "61Ni", "quadrupole_coupling_size_MHz": 2.36, "highest_NQR_line_MHz": 1.18}, "Pd": {"Vzz_1e21_V_per_m2": 0.71, "asymmetry": 0.0, "isotope": "105Pd", "quadrupole_coupling_size_MHz": 11.3, "highest_NQR_line_MHz": 3.38}, "Sn": {"Vzz_1e21_V_per_m2": -1.51, "asymmetry": 0.93}}}, "ground_state": {"method": "r²SCAN", "program": "our DFT code", "energy_above_hull_meV_per_atom": 14, "magnetic_order": "none"}, "notes_on_the_results": {"notes": ["By Löwdin's projections, Ni's d orbitals hold 8.95 electrons, and dxy + dx²−y² − (dxz + dyz)/2 − dz² is −0.02, with z along the axis of Vzz. These counts move charge from anions to cations, so they compare only between sites with like neighbours, and to about 0.03 electron. A positive imbalance makes Vzz more positive, but uneven p orbitals, which aren't counted, often outweigh it.", "At Pd and Sn, a coarser mesh of k-points may change the gradient by up to a quarter, or by 0.04 × 10²¹ V/m² where it is small.", "Where the asymmetry is near 1, Vzz's sign and axis say little."]}, "run_times": {"this_property": ["Our DFT code, r²SCAN single point with electric field gradients (6 atoms, 2,916 k-points): 12 s on 16 vCPUs (AMD EPYC).", "Our DFT code, r²SCAN single point with electric field gradients (6 atoms, 1,372 k-points): 25 s on 4 vCPUs (AMD EPYC).", "Our DFT code, r²SCAN single point (6 atoms, 640 k-points): 18 s on 4 vCPUs (AMD EPYC).", "Together these used 6.1 vCPU-minutes."]}}